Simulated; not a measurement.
{"formula": "K2B4O7", "space_group": "P-1", "property": "formation and cohesive energy", "units": {"formation energy": "eV per atom", "cohesive energy": "eV per atom"}, "notes": ["The measured volume is a single paper's, mostly at room temperature, and other papers' can differ from it by 1 or 2%.", "These energies are for 0 K, without zero-point motion, and without spin–orbit coupling unless their method names it.", "The starting structure is a measured one from the Crystallography Open Database, with 52 atoms in the primitive cell.", "A method without structure_from relaxed the crystal itself. Its time sums all of its runs on this crystal, with any search of magnetic orders. A method with structure_from starts from that ground state, whose runs its time leaves out, and so does one with relaxed_again_from, which then relaxes the crystal by its own method. Runs on elements and free atoms, which many crystals share, are mostly left out too. Machines differ, so like runs' times can differ severalfold. K-points are counted before symmetry."], "calculated": {"learned potentials": [{"method": "MACE-MPA-0 (a learned potential that was trained on PBE), at its own relaxed structure and not DFT's", "program": "UPET 0.3.1; MACE 0.3.16; ASE 3.30", "values": {"formation energy": -2.36}, "vCPU_hours": 1.1, "longest_run": "The learned potentials MACE-MPA-0, PET-MAD, PET-OMat and PET-OMATPES, relaxation in each (110 atoms): 3.2 min on 4 vCPUs (Intel Xeon)", "time_is_shared_with": ["PET-MAD", "PET-OMATPES", "PET-OMat"]}, {"method": "PET-MAD (a learned potential that was trained on r²SCAN), at its own relaxed structure and not DFT's", "program": "UPET 0.3.1; MACE 0.3.16; ASE 3.30", "values": {"formation energy": -2.582}, "vCPU_hours": 1.1, "longest_run": "The learned potentials MACE-MPA-0, PET-MAD, PET-OMat and PET-OMATPES, relaxation in each (110 atoms): 3.2 min on 4 vCPUs (Intel Xeon)", "time_is_shared_with": ["PET-OMATPES", "PET-OMat", "MACE-MPA-0"]}, {"method": "PET-OMat (a learned potential that was trained on PBE), at its own relaxed structure and not DFT's", "program": "UPET 0.3.1; MACE 0.3.16; ASE 3.30", "values": {"formation energy": -2.396}, "vCPU_hours": 1.1, "longest_run": "The learned potentials MACE-MPA-0, PET-MAD, PET-OMat and PET-OMATPES, relaxation in each (110 atoms): 3.2 min on 4 vCPUs (Intel Xeon)", "time_is_shared_with": ["PET-MAD", "PET-OMATPES", "MACE-MPA-0"]}, {"method": "PET-OMATPES (a learned potential that was trained on r²SCAN), at its own relaxed structure and not DFT's", "program": "UPET 0.3.1; MACE 0.3.16; ASE 3.30", "values": {"formation energy": -2.571}, "vCPU_hours": 1.1, "longest_run": "The learned potentials MACE-MPA-0, PET-MAD, PET-OMat and PET-OMATPES, relaxation in each (110 atoms): 3.2 min on 4 vCPUs (Intel Xeon)", "time_is_shared_with": ["PET-MAD", "PET-OMat", "MACE-MPA-0"]}], "the local density approximation": [{"method": "LDA", "program": "our DFT code", "notes": ["Its PAW files were made for PBE, and in tests two programs' LDA formation energies typically differed by 0.01 eV per atom, and by 0.02 in oxides."], "values": {"formation energy": -2.696}, "volume_above_measured_percent": -5.1, "vCPU_hours": 0.59, "longest_run": "Our DFT code, LDA single point with band energies (52 atoms, 18 k-points, bands at 74 k-points): 51 s on 16 vCPUs (Intel Xeon)"}], "GGAs": [{"method": "BLYP", "program": "our DFT code", "values": {"formation energy": -2.493}, "volume_above_measured_percent": 7.6, "vCPU_hours": 1.3, "longest_run": "Our DFT code, BLYP relaxation (52 atoms, 18 k-points, 7 steps): 1.7 min on 16 vCPUs (Intel Xeon)"}, {"method": "PBE", "program": "VASP 6.6.1", "values": {"formation energy": -2.389}, "volume_above_measured_percent": 4.7}, {"method": "PBE", "program": "our DFT code", "values": {"formation energy": -2.39}, "volume_above_measured_percent": 4.8, "vCPU_hours": 0.79, "longest_run": "Our DFT code, PBE single point (52 atoms, 72 k-points): 59 s on 16 vCPUs (AMD EPYC)"}, {"method": "PBEsol", "program": "our DFT code", "values": {"formation energy": -2.459}, "volume_above_measured_percent": 0.4, "vCPU_hours": 1.0, "longest_run": "Our DFT code, PBEsol single point with band energies (52 atoms, 18 k-points, bands at 15 k-points): 86 s on 16 vCPUs (Intel Xeon)"}, {"method": "PBEsol", "program": "VASP 6.6.1", "values": {"formation energy": -2.461}, "volume_above_measured_percent": 0.4}, {"method": "revPBE", "program": "our DFT code", "values": {"formation energy": -2.268}, "volume_above_measured_percent": 9.2, "vCPU_hours": 0.72, "longest_run": "Our DFT code, revPBE single point with band energies (52 atoms, 18 k-points, bands at 22 k-points): 45 s on 16 vCPUs (Intel Xeon)"}, {"method": "RPBE", "program": "our DFT code", "values": {"formation energy": -2.26}, "volume_above_measured_percent": 10.1, "vCPU_hours": 0.83, "longest_run": "Our DFT code, RPBE single point with band energies (52 atoms, 18 k-points, bands at 95 k-points): 84 s on 16 vCPUs (Intel Xeon)"}], "GGAs with dispersion forces": [{"method": "BEEF-vdW", "program": "VASP 6.6.1", "values": {"formation energy": -2.385}, "volume_above_measured_percent": 5.0}, {"method": "optB86b-vdW", "program": "VASP 6.6.1", "values": {"formation energy": -2.52}, "volume_above_measured_percent": -0.4}, {"method": "optB88-vdW", "program": "VASP 6.6.1", "values": {"formation energy": -2.591}, "volume_above_measured_percent": -0.2}, {"method": "PBE+D3", "program": "our DFT code", "values": {"formation energy": -2.433}, "volume_above_measured_percent": 1.1, "vCPU_hours": 1.4, "longest_run": "Our DFT code, PBE+D3 single point (52 atoms, 72 k-points): 1.9 min on 16 vCPUs (Intel Xeon)"}, {"method": "rev-vdW-DF2", "program": "VASP 6.6.1", "values": {"formation energy": -2.51}, "volume_above_measured_percent": 0.0}, {"method": "revPBE+D3", "program": "our DFT code", "values": {"formation energy": -2.351}, "volume_above_measured_percent": 2.2, "vCPU_hours": 0.59, "longest_run": "Our DFT code, revPBE+D3 single point (52 atoms, 72 k-points): 48 s on 16 vCPUs (Intel Xeon)"}, {"method": "rVV10", "program": "VASP 6.6.1", "values": {"formation energy": -2.507}, "volume_above_measured_percent": 0.6}, {"method": "vdW-DF-cx", "program": "VASP 6.6.1", "values": {"formation energy": -2.472}, "volume_above_measured_percent": 0.3}, {"method": "vdW-DF2", "program": "VASP 6.6.1", "values": {"formation energy": -2.592}, "volume_above_measured_percent": 4.2}, {"method": "vdW-DF3-opt2", "program": "VASP 6.6.1", "values": {"formation energy": -2.538}, "volume_above_measured_percent": -0.9}, {"method": "BEEF-vdW, with its ensemble's spread", "program": "VASP 6.6.1", "relaxed_again_from": "r²SCAN", "uncertainty_of_the_calculation": {"formation energy": 0.22}, "values": {"formation energy": -2.385}}], "meta-GGAs": [{"method": "LAK", "program": "VASP 6.6.1", "values": {"formation energy": -2.545}, "volume_above_measured_percent": -0.4}, {"method": "MS2", "program": "VASP 6.6.1", "values": {"formation energy": -2.444}, "volume_above_measured_percent": 0.2}, {"method": "revTPSS", "program": "VASP 6.6.1", "notes": ["In our tests this functional took one or more elements, which it isn't run on, to energies that seem too low by over 0.1 eV per atom. A compound could do the same."], "values": {"formation energy": -2.388}, "volume_above_measured_percent": 2.8}, {"method": "r²SCAN", "program": "our DFT code", "values": {"formation energy": -2.569, "cohesive energy": 6.13}, "volume_above_measured_percent": 0.1, "vCPU_hours": 1.6, "longest_run": "Our DFT code, r²SCAN single point with band energies (52 atoms, 18 k-points, bands at 74 k-points): 4.2 min on 16 vCPUs (Intel Xeon)"}, {"method": "r²SCAN", "program": "VASP 6.6.1", "values": {"formation energy": -2.562, "cohesive energy": 6.1}, "volume_above_measured_percent": -0.1}, {"method": "r²SCAN", "program": "ABINIT 10.8.3", "notes": ["With this program's PAW files, the formation energies of some oxides, nitrides and fluorides lay 0.04 to 0.07 eV per atom from another program's in tests."], "values": {"formation energy": -2.559}, "volume_above_measured_percent": 0.4}, {"method": "r²SCAN+D3", "program": "our DFT code", "values": {"formation energy": -2.592}, "volume_above_measured_percent": -1.7, "vCPU_hours": 0.78, "longest_run": "Our DFT code, r²SCAN+D3 single point (52 atoms, 18 k-points, spin-polarised): 56 s on 16 vCPUs (Intel Xeon)"}, {"method": "r²SCAN+D4", "program": "our DFT code", "values": {"formation energy": -2.584}, "volume_above_measured_percent": -1.3, "vCPU_hours": 0.92, "longest_run": "Our DFT code, r²SCAN+D4 single point with band energies (52 atoms, 18 k-points, bands at 74 k-points): 1.7 min on 16 vCPUs (AMD EPYC)"}, {"method": "r²SCAN+rVV10", "program": "our DFT code", "values": {"formation energy": -2.603, "cohesive energy": 6.22}, "volume_above_measured_percent": -2.1, "vCPU_hours": 1.4, "longest_run": "Our DFT code, r²SCAN+rVV10 single point with band energies (52 atoms, 18 k-points, bands at 74 k-points): 3.3 min on 16 vCPUs (Intel Xeon)"}, {"method": "SCAN", "program": "VASP 6.6.1", "values": {"formation energy": -2.598}, "volume_above_measured_percent": -1.1}], "hybrid functionals": [{"method": "B3LYP", "program": "our DFT code", "values": {"formation energy": -2.605}, "volume_above_measured_percent": 4.1, "vCPU_hours": 1.3, "longest_run": "Our DFT code, B3LYP relaxation (52 atoms, 6 k-points, 7 steps): 68 s on 16 vCPUs (AMD EPYC)"}, {"method": "HSE06", "program": "our DFT code", "values": {"formation energy": -2.486}, "volume_above_measured_percent": 1.8, "vCPU_hours": 1.3, "longest_run": "Our DFT code, HSE06 relaxation (52 atoms, 6 k-points, 6 steps): 52 s on 16 vCPUs (AMD EPYC)"}, {"method": "HSE06", "program": "VASP 6.6.1", "values": {"formation energy": -2.488}, "volume_above_measured_percent": 1.6}, {"method": "HSE06+D3", "program": "our DFT code", "values": {"formation energy": -2.537}, "volume_above_measured_percent": -2.2, "vCPU_hours": 1.6, "longest_run": "Our DFT code, HSE06+D3 relaxation (52 atoms, 6 k-points, 6 steps): 2.0 min on 16 vCPUs (Intel Xeon)"}, {"method": "HSEsol", "program": "our DFT code", "values": {"formation energy": -2.554}, "volume_above_measured_percent": -1.3, "vCPU_hours": 9.1, "longest_run": "Our DFT code, HSEsol relaxation (52 atoms, 6 k-points, 10 steps): 21 min on 16 vCPUs (Intel Xeon)"}, {"method": "PBE0", "program": "our DFT code", "values": {"formation energy": -2.489}, "volume_above_measured_percent": 1.7, "vCPU_hours": 1.8, "longest_run": "Our DFT code, PBE0 relaxation (52 atoms, 6 k-points, 6 steps): 95 s on 16 vCPUs (Intel Xeon)"}, {"method": "r²SCAN0", "program": "our DFT code", "values": {"formation energy": -2.613}, "volume_above_measured_percent": -1.2, "vCPU_hours": 1.5, "longest_run": "Our DFT code, r²SCAN0 relaxation (52 atoms, 6 k-points, 6 steps): 82 s on 16 vCPUs (Intel Xeon)"}, {"method": "r²SCANh", "program": "our DFT code", "values": {"formation energy": -2.587}, "volume_above_measured_percent": -0.5, "vCPU_hours": 1.6, "longest_run": "Our DFT code, r²SCANh relaxation (52 atoms, 6 k-points, 5 steps): 64 s on 16 vCPUs (Intel Xeon)"}], "quantum Monte Carlo and coupled clusters": [{"method": "diffusion Monte Carlo", "program": "QMCPACK 4.4.0; Quantum ESPRESSO 7.5", "structure_from": "r²SCAN", "uncertainty_of_the_calculation": {"cohesive energy": 0.07}, "values": {"cohesive energy": 6.07}}]}, "without_a_value": [{"methods": ["AM05 in VASP"], "why": "It ran, and gave no value of this that we count. Its report says: Elemental O couldn't be calculated in AM05, so there is no formation energy."}, {"methods": ["r²SCAN-L in VASP"], "why": "Our set-up doesn't run it."}, {"methods": ["OFR2 in VASP"], "why": "Our set-up doesn't run it."}, {"methods": ["AFQMC on cohesion, on r²SCAN in our DFT code"], "why": "Our set-up doesn't run it: Its cell has over 96 electrons to be walked, which is too many for the memory that a run is given here, in the larger basis that a cohesive energy needs."}, {"methods": ["the RPA on formation and cohesion, on r²SCAN in our DFT code"], "why": "Our set-up doesn't run it: For the cell of this crystal, with 52 atoms in 621 Å³, one of the RPA's runs could outlast the 20 hours on 32 vCPUs that a run is given here. The time also goes by a cell's electrons and its symmetry."}]}